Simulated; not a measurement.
{"formula": "Bi2Te3", "space_group": "R-3m", "property": "an insulator's quasiparticle gap, as photoemission measures it", "method": {"name": "a repeat of G₀W₀, starting from the crystal as relaxed in r²SCAN+rVV10", "program": "VASP 6.6.1", "settings": {"start": "r²SCAN"}, "as_run": ["G₀W₀ was repeated only on a coarser k-mesh and with the smaller bases, with no estimate of the repeat's own error. The corrections for finer meshes and for the largest basis are our DFT code's in both results, and are unchecked."], "by_quantity": ["band gap, least direct gap: G₀W₀ from r²SCAN"], "the_first_calculation_in_general": "One step of many-body perturbation theory corrects a starting functional's band edges for screened exchange and correlation. Excitons, phonons and spin–orbit coupling, which usually lower absorption edges, are left out. Started from r²SCAN it averaged 0.1 eV above 24 simple solids' measured gaps, and started from HSE06 0.3, scattering by 0.2. From r²SCAN, shallow filled d levels left gaps too narrow, by 1.4 eV in CuCl and 0.5 in ZnO, probably partly because our basis is incomplete. Our DFT code calculates the quasiparticle levels. Our own scripts extrapolate them in plane waves and k-points, interpolate the corrections onto the crystal's denser bands, and for heavy atoms may estimate spin–orbit coupling from its effect in r²SCAN."}, "notes": ["VASP repeated G₀W₀ from r²SCAN on the ground state's structure, with its own PAW files, on 4 k-points. VASP also repeated the runs that extrapolate the basis, up to a cutoff of 165 eV in the screening, on a coarse mesh. The corrections for finer meshes and higher cutoffs are our DFT code's."], "caution": "Some of these results are doubtful; see the notes after them.", "values": {"band_gap_by_G₀W₀_from_r²SCAN_in_eV": 0.91, "least_direct_gap_by_G₀W₀_from_r²SCAN_in_eV": 0.91, "excess_of_the_least_direct_gap_over_the_band_gap_by_G₀W₀_from_r²SCAN_in_eV": 0}, "structure": {"cell": {"a": 4.393, "c": 31.47}, "sites": [["Bi", "6c", 0, 0, 0.3982], ["Te", "3a", 0, 0, 0], ["Te", "6c", 0, 0, 0.2141]], "relaxed_in": "r²SCAN+rVV10", "starting_structure": "a measured one from the Crystallography Open Database"}, "notes_on_the_results": {"notes": ["Band gap by G₀W₀: 0.91 eV with VASP's runs in place of those of our DFT code, against 0.88 from our DFT code alone.", "G₀W₀ was repeated only on a coarser k-mesh and with the smaller bases, with no estimate of the repeat's own error. The corrections for finer meshes and for the largest basis are our DFT code's in both results, and are unchecked."]}, "run_times": {"this_calculation": ["VASP, G₀W₀@r²SCAN quasiparticle energies with their ground state, 3 runs (5 atoms, 4 k-points): from 1.7 min (464 bands, 100 eV screening cutoff) to 2.9 min (896 bands, 165 eV screening cutoff) on 16 vCPUs (AMD EPYC), summing to 6.4 min."]}}